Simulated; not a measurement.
{"formula": "PbYb2AlF9", "space_group": "P-1", "property": "plasma frequency and Fermi velocity", "method": {"name": "r²SCAN", "program": "The DFT code and BoltzTraP2 26.3.1", "known_error": "In our tests on 28 metals, its plasma frequencies missed the measured ones by 13% in the median and were mostly too high, most of all in the magnets Fe and FeSn, at 1.7 and 2.6 times the measured."}, "notes": ["BoltzTraP2 interpolated the bands from 844 irreducible k-points. The sums over the Fermi surface are at 300 K, without spin–orbit coupling. The plasma frequency is Drude's, unscreened. All electrons are taken to have one mean free path λ, which isn't calculated. Correlations that make electrons heavier are left out.", "These are the figures of the magnetic order that is given, and can change much with that order.", "The remaining notes are on the crystal's structure and ground state.", "r²SCAN binds trivalent Yb too weakly, by about 0.6 eV for each Yb atom beyond its usual error, and divalent YbCl₂ by 0.4, in our tests against measurement. It also puts Yb's filled 4f levels too high, which narrows the gap of a compound of divalent Yb or closes it.", "r²SCAN can give a metal moments that are too large, or that the real one lacks, and can choose the wrong order."], "caution": "Some of these results are doubtful; see the notes after them.", "structure": {"cell": {"a": 5.412, "b": 5.481, "c": 12.782, "alpha": 93.61, "beta": 102.46, "gamma": 88.29}, "sites": [["Pb", "2i", 0.2946, 0.312, 0.43], ["Yb", "2i", 0.0625, 0.7867, 0.1067], ["Yb", "2i", 0.428, 0.7152, 0.8676], ["Al", "2i", 0.2674, 0.281, 0.6976], ["F", "2i", 0.0092, 0.3098, 0.5878], ["F", "2i", 0.0812, 0.4642, 0.7843], ["F", "2i", 0.2344, 0.1447, 0.1713], ["F", "2i", 0.2497, 0.4659, 1.0004], ["F", "2i", 0.177, 0.0252, 0.7638], ["F", "2i", 0.2426, 0.9555, 0.9786], ["F", "2i", 0.3872, 0.5808, 0.6814], ["F", "2i", 0.4684, 0.6933, 0.1808], ["F", "2i", 0.4438, 0.1111, 0.6173]], "relaxed_in": "r²SCAN", "starting_structure": "a guess, made by putting other elements into another crystal's structure, and relaxing or resizing it with learned potentials"}, "values": {"plasma_frequency_eV": 0.28, "rms_fermi_velocity_1e5_m_per_s": 0.16, "resistivity_times_mean_free_path_1e-16_ohm_m2": 179, "lowest_plasma_frequency_eV": 0.04, "highest_plasma_frequency_eV": 0.4, "resistivity_times_mean_free_path_along_best_axis_1e-16_ohm_m2": 113, "resistivity_times_mean_free_path_along_worst_axis_1e-16_ohm_m2": null, "spin_polarisation_of_current_percent": 82}, "ground_state": {"method": "r²SCAN", "program": "dft", "energy_above_hull_meV_per_atom": 48, "magnetic_order": "ferromagnetic", "kind_of_order_is_decided_in_this_method": false}, "notes_on_the_results": {"notes": ["The plasma frequency is 0.40 eV along b, 0.27 along a and 0.04 normal to the ab plane, with a root mean square of 0.28.", "The resistivity times λ is 113 × 10⁻¹⁶ Ω m² at 19° from a, 128 at 19° from the normal to the ac plane and 9300 normal to the ab plane, with a harmonic mean of 179. A product of over 999 isn't given as a value, since it is only rough, and the k-mesh's noise can make it far too low.", "The mean plasma frequency is 0.26 eV for the majority spin and 0.08 eV for the minority spin, which add in squares. In these sums the two spins have 0.22 and 1.32 states per eV and atom, with root-mean-square velocities of 0.42 and 0.054 × 10⁵ m/s. With one relaxation time, the current's spin polarisation is 82%, in favour of the majority spin.", "A plasma frequency under 0.2 eV may be mostly the k-mesh's noise.", "The remaining notes are on the crystal's structure and ground state.", "The crystal's relaxation moved far from the starting structure.", "The magnetic order is undecided, since the lowest states are too close to rank with confidence.", "The ground state's Fermi level lies less than 0.1 eV below a gap of about 0.9 eV, with 2 holes between them for every 26 atoms.", "With an open 4f shell on Yb, the crystal may really have a gap: in our tests r²SCAN left none in NaYbS₂, to which HSE06 gave 2.2 eV."]}, "run_times": {"this_property": ["r²SCAN single point with band energies, 6 runs (26 atoms, 288 k-points, spin-polarised): from 2.6 min (bands at 106 k-points) to 6.6 min (bands at 422 k-points) on 16 vCPUs (Intel Xeon), summing to 27 min.", "BoltzTraP2, band interpolation and Boltzmann transport, 3 runs (26 atoms, 9 bands): from 3 s (106 irreducible k-points) to 7 s (844 irreducible k-points) on 4 vCPUs (AMD EPYC), summing to 15 s.", "Together these used 7.2 vCPU-hours."]}}